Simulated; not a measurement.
{"title": "First ligand exchange, on hydroxylated monoclinic HfO₂(-111), with 2.3 terminal OH and 2.3 bridging OH per nm²: MoF₆ binds at O–H and loses F as HF", "sort": "first ligand exchange", "process": "Steps of this sort occur in a precursor's half-cycle of atomic layer deposition. These molecules and this surface are one of many combinations that were calculated for comparison, and need not be a working process.", "equation": "O–H* + MoF₆ → O–MoF₅* + HF", "notation": "A star marks what is bound to the surface.", "surface": "hydroxylated monoclinic HfO₂(-111), with 2.3 terminal OH and 2.3 bridging OH per nm²", "molecules": ["MoF₆, molybdenum hexafluoride", "HF, hydrogen fluoride"], "series": [{"series": "on several surfaces: MoF₆ binds at X–H and loses F as HF", "what_changes": "the surface", "here": "hydroxylated monoclinic HfO₂(-111), with 2.3 terminal OH and 2.3 bridging OH per nm²"}, {"series": "on hydroxylated monoclinic HfO₂(-111), with 2.3 terminal OH and 2.3 bridging OH per nm²: MF₆ binds at O–H and loses F as HF", "what_changes": "the central atom M", "here": "Mo"}], "method": {"slab": "The slab was cut from the bulk crystal, with 3 trilayers, of which the lowest is held. Water was split on it, at places that were sought with the learned potential PET-MAD and ranked in r²SCAN+rVV10. Its back has the same ending, which is held too. The cell has r²SCAN+rVV10's own lattice constants. A terminal OH can lean over to bridge two Hf at almost no change of energy, so an adsorbate can move it. On the like face of ZrO₂ every OH is bridging. For this record DFT relaxed all but the 45 held atoms of the slab's 126 (Hf₃₆H₁₂O₇₈), in a periodic cell of 11.87 by 12.09 Å at 114° (1.31 nm²) that is 27.5 Å high.", "dft": "Plane-wave PAW DFT in our DFT code, with a cutoff of 570 eV (around which the plane waves fade out), the Γ point alone, Gaussian smearing of 0.01 eV and a dipole correction. Each gas is one molecule in a box, at the same cutoff. Structures were converged on r²SCAN+rVV10's own forces, to 0.03 eV/Å unless a doubt says otherwise, by our optimiser, in which a learned potential only chooses the next point. Each energy is then a single point with a search for lower electronic states, magnetic ones included. The values in HSE06-D3(BJ), rev-vdW-DF2, RPBE and ωB97M-V are such single points on r²SCAN+rVV10's structures, and not those methods' own minima or saddles. RPBE has no dispersion term, so can put a state that dispersion binds, as it does a large adsorbed molecule, far too high.", "search": "Paths were searched with the potential PET-MAD (PET-MAD-S 1.6, learned from r²SCAN without spin), with D3(BJ) added. From 26 choices of reacting atoms it relaxed 273 poses with the bonds half made, tried to climb from 33 of them to saddles, and drove the bonds from 20 other starts, and found 17 paths, repeats included. The choices were of these sorts: at an OH bonded to one Hf, with that group's own hydrogen; at an OH bonded to two Hf, with that group's own hydrogen; at an OH bonded to two Hf, with the proton of a neighbour, an OH bonded to one Hf; at an OH bonded to one Hf, with the proton of a neighbour, an OH bonded to two Hf; at an O atom bonded to three Hf, with the proton of a neighbour, an OH bonded to two Hf; at an O atom bonded to three Hf, with the proton of a neighbour, an OH bonded to one Hf; at an OH bonded to one Hf, with that group's own hydrogen, from a start that also touches an O atom bonded to three Hf; at an OH bonded to two Hf, with that group's own hydrogen, from a start that also touches an OH bonded to one Hf; and 2 more. A second learned potential made 176 further searches for saddles and relaxed 200 poses of the adsorbed gas. 6 of the lowest paths were then tried in DFT. The record gives one that runs downhill from the gas if there is one, and otherwise the lowest, preferring those without side reactions. Each saddle has a negative curvature in DFT, and was followed down on both sides. A lower path, or another reaction altogether, may exist. Any barrier between the gas and the path's start wasn't searched for in DFT. For the product, DFT also began from a like step's form, with this step's elements put in and relaxed on a learned potential.", "zero_point_terms": "They are harmonic, from the vibrations of 13 atoms at and around the reacting bonds, with all the others held. Each is for r²SCAN+rVV10's own states, and needn't suit a method whose value is between others.", "warnings": "The optimiser's points go through the program's interface for dynamics, which can warn of a trajectory's energy whenever the search jumps to an unrelated structure. A real change of electronic state at a given structure shows against its single point, and is then listed as a doubt."}, "known_errors": ["This sort of step missed our check against measurements. Against 4 measured apparent activation energies, of silanes with silica's OH and of water with Al–CH₃, with zero-point terms added, r²SCAN+rVV10 was off by 0.27 eV on average (31% of their mean size), and too low in 2. On the same structures the error was 0.26 eV (30%) in HSE06-D3(BJ), 0.28 eV (33%) in rev-vdW-DF2, 0.48 eV (56%) in RPBE. Of 5 differences over 0.3 eV between those cases, r²SCAN+rVV10 had the right sign in 3, and was off by 0.45 eV (55%) on average. One reference was measured in supercritical CO₂, and one is our slope through two measured rates. No barrier of a metal precursor, or on a nitride, was checked. As a rough test of energies, one molecule's ligand exchanges in r²SCAN+rVV10 released this share of a whole cycle's measured heat, which includes the film's condensation: 72% for Al₂O₃.", "In 97 random steps of this kind, searched with one potential, a second search with twice the tries found a path more than 0.1 eV lower, or one with no barrier, in 16, where barriers averaged 0.9 eV. Three slower ones hadn't ended, and neither search can find a mechanism that wasn't among its routes.", "On our structures, mostly of non-metals, VASP's single points repeated 133 of r²SCAN+rVV10's barriers to 0.008 eV on average (1% of their mean size), and 159 reaction energies to 0.012 eV (1%). A finer k-mesh moved such values by under 0.01 eV on average (under 1%), and by 0.17 eV at most.", "Energies are electronic ones, extrapolated to no smearing, with no zero-point, thermal or entropy terms and no spin–orbit coupling. They hold for this slab and coverage, and the slab's size wasn't varied for this case."], "doubts": ["Some of these results are doubtful; see the notes after them."], "reacting_bonds": {"site_and_mechanism": "at an O atom bonded to three Hf, with the proton of a neighbour, an OH bonded to one Hf", "bonds_to_form": ["H124–F129", "Mo127–O109"], "bonds_to_break": ["O121–H124"], "bonds_free_to_break_or_stay": ["Mo127–F129"]}, "outcome": "One saddle was found on the path.", "values": [{"quantity": "barrier", "definition": "The energy of the saddle less that of the path's start.", "eV": {"r²SCAN+rVV10": 0.92, "HSE06-D3(BJ)": 0.73, "rev-vdW-DF2": 0.76, "RPBE": 0.29, "ωB97M-V": 0.96}, "agreement": "The slab's 4 methods with dispersion span 0.23 eV, or 25% of r²SCAN+rVV10's value.", "zero_point_term_to_add_eV": {"r²SCAN+rVV10": -0.12}}, {"quantity": "saddle's energy from the gas", "definition": "The energy of the saddle less that of the reactants apart. It's negative where the saddle lies below the gas's level.", "eV": {"r²SCAN+rVV10": -1.97, "HSE06-D3(BJ)": -1.86, "rev-vdW-DF2": -1.34, "RPBE": 0.05, "ωB97M-V": -1.88}, "agreement": "The slab's 4 methods with dispersion agree on the sign, and span 0.63 eV, or 32% of r²SCAN+rVV10's value. RPBE, without dispersion, has the opposite sign to r²SCAN+rVV10.", "zero_point_term_to_add_eV": {"r²SCAN+rVV10": -0.02}}, {"quantity": "reverse barrier", "definition": "The energy of the saddle less that of the path's end.", "eV": {"r²SCAN+rVV10": 0.54, "HSE06-D3(BJ)": 0.64, "rev-vdW-DF2": 0.55, "RPBE": 0.57, "ωB97M-V": 0.74}, "agreement": "The slab's 4 methods with dispersion span 0.20 eV, or 37% of r²SCAN+rVV10's value.", "zero_point_term_to_add_eV": {"r²SCAN+rVV10": -0.04}}, {"quantity": "adsorption energy", "definition": "The energy of the path's start less that of the reactants apart. It's negative where the gas binds, before it reacts. Only places near the reacting sites were searched.", "eV": {"r²SCAN+rVV10": -2.9, "HSE06-D3(BJ)": -2.6, "rev-vdW-DF2": -2.1, "RPBE": -0.24, "ωB97M-V": -2.84}, "agreement": "The slab's 4 methods with dispersion agree on the sign, and span 0.80 eV, or 28% of r²SCAN+rVV10's value. RPBE, without dispersion, has the same sign as r²SCAN+rVV10.", "zero_point_term_to_add_eV": {"r²SCAN+rVV10": 0.1}}, {"quantity": "reaction energy, with further reactions", "definition": "The energy of the products apart less that of the reactants apart. It's negative where the step releases energy. The surface after was relaxed from this path's end, and may not be in its lowest form. It isn't that of the equation as written, since other bonds have changed too (in the surface after the step, Hf100–F132, Hf107–F130 and O121–Mo127 formed, and Mo127–F130 and Mo127–F132 lengthened by over a fifth).", "eV": {"r²SCAN+rVV10": -2.73, "HSE06-D3(BJ)": -2.91, "rev-vdW-DF2": -2.17, "RPBE": -1.2, "ωB97M-V": -3.03}, "agreement": "The slab's 4 methods with dispersion agree on the sign, and span 0.86 eV, or 32% of r²SCAN+rVV10's value. RPBE, without dispersion, has the same sign as r²SCAN+rVV10.", "zero_point_term_to_add_eV": {"r²SCAN+rVV10": -0.05}}, {"quantity": "reaction energy to the lowest product found", "definition": "The same equation's energy, to the lowest product found, which DFT relaxed from a form that this or a like step had reached. This case's series take this value. In it O110 is bonded to Mo127, Hf99, Hf102 and Hf108; O123 is bonded to Mo127; Mo127 is bonded to O123, F132, F133, O110, F130, F131 and F129.", "eV": {"r²SCAN+rVV10": -2.78, "HSE06-D3(BJ)": -2.93, "rev-vdW-DF2": -2.23, "RPBE": -1.22, "ωB97M-V": -3.02}, "agreement": "The slab's 4 methods with dispersion agree on the sign, and span 0.79 eV, or 28% of r²SCAN+rVV10's value. RPBE, without dispersion, has the same sign as r²SCAN+rVV10."}, {"quantity": "reaction energy before anything leaves", "definition": "The energy of the path's end less that of the reactants apart.", "eV": {"r²SCAN+rVV10": -2.51, "HSE06-D3(BJ)": -2.5, "rev-vdW-DF2": -1.88, "RPBE": -0.52, "ωB97M-V": -2.62}, "agreement": "The slab's 4 methods with dispersion agree on the sign, and span 0.74 eV, or 29% of r²SCAN+rVV10's value. RPBE, without dispersion, has the same sign as r²SCAN+rVV10.", "zero_point_term_to_add_eV": {"r²SCAN+rVV10": 0.02}}, {"quantity": "desorption energy of what leaves, with further reactions", "definition": "The energy of the products apart less that of the path's end. It includes the surface's relaxation afterwards, and no barrier to it was searched for. It isn't that of the equation as written, since other bonds have changed too (in the surface after the step, Hf100–F132, Hf107–F130 and O121–Mo127 formed, and Mo127–F130 and Mo127–F132 lengthened by over a fifth).", "eV": {"r²SCAN+rVV10": -0.22, "HSE06-D3(BJ)": -0.41, "rev-vdW-DF2": -0.29, "RPBE": -0.68, "ωB97M-V": -0.41}, "agreement": "The slab's 4 methods with dispersion agree on the sign, and span 0.19 eV, or 86% of r²SCAN+rVV10's value. RPBE, without dispersion, has the same sign as r²SCAN+rVV10.", "zero_point_term_to_add_eV": {"r²SCAN+rVV10": -0.07}}], "rate_constants": {"about": "log₁₀ of rates in s⁻¹ over one saddle at one site, by harmonic transition-state theory. Each takes its method's energies, and r²SCAN+rVV10's quantum vibrations of the atoms that the zero-point terms cover, with those under 50 cm⁻¹ raised to that. The spread is that of the methods with dispersion. It isn't the whole error, since tunnelling, other paths, anharmonic motion and the other atoms' entropy are left out. None is given where a barrier is too low for the theory, or from a molecule that the method binds by under 3kT. They haven't been checked against measurements, and aren't rates of growth or etching.", "tables": [{"of": "From the path's start over the saddle. The molecule can desorb instead, so this doesn't rank gases by how readily they react.", "rates": [{"celsius": 100, "log10_per_second": {"r²SCAN+rVV10": 2.3, "HSE06-D3(BJ)": 4.9, "rev-vdW-DF2": 4.5, "RPBE": 10.9, "ωB97M-V": 1.8}, "spread_in_decades": 3.1}, {"celsius": 200, "log10_per_second": {"r²SCAN+rVV10": 4.7, "HSE06-D3(BJ)": 6.7, "rev-vdW-DF2": 6.4, "RPBE": 11.5, "ωB97M-V": 4.3}, "spread_in_decades": 2.4}, {"celsius": 300, "log10_per_second": {"r²SCAN+rVV10": 6.2, "HSE06-D3(BJ)": 7.9, "rev-vdW-DF2": 7.7, "RPBE": null, "ωB97M-V": 5.9}, "spread_in_decades": 2.0}, {"celsius": 400, "log10_per_second": {"r²SCAN+rVV10": 7.3, "HSE06-D3(BJ)": 8.7, "rev-vdW-DF2": 8.5, "RPBE": null, "ωB97M-V": 7.0}, "spread_in_decades": 1.7}]}]}, "states": {"about": "All of these are r²SCAN+rVV10's, unless a key names another method. An atom's number is its place in the cell, and a bonded neighbour is any atom within about 1.3 times the sum of the covalent radii, which at a saddle can be a mere contact. Energies count from the surface before the step, with any arriving gas far away. An imaginary wavenumber is from DFT's curvature along a direction that the optimiser's model gave, so its size is a lower limit. Stiff vibrations are the harmonic ones above 1300 cm⁻¹, of the atoms around the reacting bonds alone. A slab's gap and edges are those of the whole thin slab at its k-points, surface states and underside included, so they aren't the material's own. Where a molecule has no bound empty level, its LUMO is a state of its box. The dipole is the whole cell's, and is positive where its positive end is on top.", "in_order": [{"state": "the surface before the step", "is": "a minimum", "lengths_Å": {"O121–H124": 0.96}, "stiff_vibrations_per_cm": [3842], "bonded_neighbours_Å": {"O109": "Hf107 2.15, Hf100 2.16, Hf97 2.19", "O121": "H124 0.96, Hf97 2.03", "H124": "O121 0.96"}, "bader_charges_e": {"O109": -1.38, "O121": -1.25, "H124": 0.57}, "gap_eV": {"r²SCAN+rVV10": 4.86, "HSE06-D3(BJ)": 5.98}, "band_edges_from_the_vacuum_eV": {"r²SCAN+rVV10": {"highest_filled": -7.01, "lowest_empty": -2.15}, "HSE06-D3(BJ)": {"highest_filled": -7.74, "lowest_empty": -1.76}}, "dipole_e_Å": 0.01}, {"state": "the arriving gas", "is": "a molecule of MoF₆", "lengths_Å": {"Mo127–F129": 1.83}, "bonded_neighbours_Å": {"Mo127": "F132 1.83, F133 1.83, F129 1.83, F131 1.83, F130 1.83, F128 1.83", "F129": "Mo127 1.83"}, "bader_charges_e": {"Mo127": 3.25, "F129": -0.54}, "homo_lumo_gap_eV": {"r²SCAN+rVV10": 4.87, "HSE06-D3(BJ)": 6.23}}, {"state": "the path's start", "is": "a minimum", "energy_eV": -2.9, "lengths_Å": {"H124–F129": 2.26, "Mo127–O109": 1.95, "O121–H124": 0.97, "Mo127–F129": 2.17}, "stiff_vibrations_per_cm": [3748], "bonded_neighbours_Å": {"O109": "Mo127 1.95, Hf107 2.29, Hf97 2.36, Hf100 2.38", "O121": "H124 0.97, Mo127 2.02, Hf97 2.26", "H124": "O121 0.97", "Mo127": "F128 1.84, F130 1.85, F131 1.86, F133 2.05, F132 2.08, F129 2.17, O109 1.95, O121 2.02", "F129": "Hf107 2.06, Mo127 2.17"}, "bader_charges_e": {"O109": -1.19, "O121": -1.14, "H124": 0.62, "Mo127": 3.1, "F129": -0.71, "sum over the atoms from the gas": -0.64}, "gap_eV": {"r²SCAN+rVV10": 1.61, "HSE06-D3(BJ)": 2.59}, "dipole_e_Å": -0.3, "other_bonds_since_the_reactants": "Hf97–F133, Hf100–F132, Hf106–O122, Hf107–F129 and O121–Mo127 formed"}, {"state": "the saddle", "is": "a saddle", "energy_eV": -1.97, "lengths_Å": {"H124–F129": 1.29, "Mo127–O109": 2.04, "O121–H124": 1.1, "Mo127–F129": 2.97}, "angles_deg": {"O121–H124–F129": 156, "Mo127–F129–H124": 47, "F129–Mo127–O109": 65}, "imaginary_wavenumber_per_cm": 238, "stiff_vibrations_per_cm": [1805], "bonded_neighbours_Å": {"O109": "Mo127 2.04, Hf107 2.18, Hf97 2.22", "O121": "H124 1.10, Mo127 1.79", "H124": "O121 1.10", "Mo127": "O121 1.79, O109 2.04, F128 1.83, F130 1.86, F131 1.86, F132 2.04, F133 2.12", "F129": "Hf107 2.12"}, "bader_charges_e": {"O109": -1.26, "O121": -0.96, "H124": 0.68, "Mo127": 3.06, "F129": -0.76}, "gap_eV": {"r²SCAN+rVV10": 2.3, "HSE06-D3(BJ)": 3.33}, "dipole_e_Å": -0.44, "other_bonds_since_the_reactants": "Hf97–F133, Hf100–F132, Hf107–F129 and O121–Mo127 formed, and Hf97–O121 and Hf100–O109 parted"}, {"state": "the path's end", "is": "a minimum", "energy_eV": -2.51, "lengths_Å": {"H124–F129": 0.96, "Mo127–O109": 2.01, "O121–H124": 1.61, "Mo127–F129": 3.29}, "stiff_vibrations_per_cm": [3174], "bonded_neighbours_Å": {"O109": "Mo127 2.01, Hf107 2.18, Hf97 2.26", "O121": "Mo127 1.69", "H124": "F129 0.96", "Mo127": "O121 1.69, O109 2.01, F131 1.86, F128 1.90, F130 1.92, F132 2.11, F133 2.17", "F129": "H124 0.96, Hf107 2.37"}, "bader_charges_e": {"O109": -1.27, "O121": -0.79, "H124": 0.75, "Mo127": 3.02, "F129": -0.76}, "gap_eV": {"r²SCAN+rVV10": 2.52, "HSE06-D3(BJ)": 3.58}, "dipole_e_Å": -0.47, "other_bonds_since_the_reactants": "Hf97–F133, Hf100–F132, Hf106–O122, Hf107–F129 and O121–Mo127 formed, and Hf97–O121 and Hf100–O109 parted"}, {"state": "the surface after the step", "is": "a minimum", "lengths_Å": {"Mo127–O109": 1.92}, "bonded_neighbours_Å": {"O109": "Mo127 1.92, Hf97 2.16, Hf107 2.17", "O121": "Mo127 1.66", "Mo127": "O121 1.66, O109 1.92, F131 1.84, F128 1.84, F133 2.15, F130 2.22, F132 2.22"}, "bader_charges_e": {"O109": -1.22, "O121": -0.68, "Mo127": 2.96}, "gap_eV": {"r²SCAN+rVV10": 2.91, "HSE06-D3(BJ)": 4.0}, "band_edges_from_the_vacuum_eV": {"r²SCAN+rVV10": {"highest_filled": -7.59, "lowest_empty": -4.69}, "HSE06-D3(BJ)": {"highest_filled": -8.35, "lowest_empty": -4.36}}, "dipole_e_Å": -0.41, "other_bonds_since_the_reactants": "Hf97–F133, Hf100–F132, Hf106–O122, Hf107–F130 and O121–Mo127 formed, and Mo127–F130 and Mo127–F132 lengthened by over a fifth, and Hf97–O121 and Hf100–O109 parted"}, {"state": "the leaving gas", "is": "a molecule of HF", "lengths_Å": {"H124–F129": 0.92}, "stiff_vibrations_per_cm": [4091], "bonded_neighbours_Å": {"H124": "F129 0.92", "F129": "H124 0.92"}, "bader_charges_e": {"H124": 0.72, "F129": -0.72}, "homo_lumo_gap_eV": {"r²SCAN+rVV10": 9.74, "HSE06-D3(BJ)": 10.74}}]}, "structures": {"about": "Positions in Å of the reacting groups and the atoms that hold them, with the vacuum along +z. The slab is periodic in its plane, so two bonded atoms may be printed a cell apart. The minima and saddles are r²SCAN+rVV10's.", "the path's start": "Hf97 -3.63 9.36 14.81; Hf100 -1.08 6.79 14.91; Hf107 -0.52 11.02 15.16; O109 -1.47 9.01 15.68; O121 -3.36 10.17 16.90; H124 -3.26 11.07 17.23; Mo127 -1.90 8.94 17.57; F128 -2.58 7.76 18.81; F129 -1.00 10.87 17.16; F130 -0.17 8.89 18.22; F131 -2.21 10.07 19.02; F132 -1.13 7.08 17.04; F133 -3.42 7.95 16.61", "the saddle": "Hf97 -3.63 9.35 14.75; Hf100 -1.07 6.71 14.91; Hf107 -0.56 11.00 15.20; O109 -1.71 9.27 15.86; O121 -2.66 10.53 17.86; H124 -1.77 11.15 17.70; Mo127 -2.02 8.86 17.84; F128 -3.10 7.76 18.83; F129 -0.58 11.41 17.28; F130 -0.19 8.59 17.71; F131 -1.38 9.28 19.54; F132 -1.80 7.05 16.91; F133 -3.84 8.64 16.77", "the path's end": "Hf97 -3.62 9.38 14.75; Hf100 -1.04 6.70 14.89; Hf107 -0.55 10.98 15.20; O109 -1.72 9.31 15.97; O121 -2.44 10.18 18.55; H124 -1.30 11.19 18.03; Mo127 -2.11 8.68 17.84; F128 -3.41 7.31 18.01; F129 -0.61 11.59 17.49; F130 -0.23 9.06 18.00; F131 -1.63 7.87 19.45; F132 -1.14 7.04 16.93; F133 -3.94 9.17 16.80"}, "notes_on_the_results": {"doubts": ["What leaves is still bonded at the path's end (Hf107–F129), yet its leaving costs little or nothing. The surface's rearrangement afterwards probably hides that cost, so the desorption energy and the largest rise may be far too low.", "By the path's start, Hf106–O122 formed too. The equation doesn't show that, and the energies include it.", "By the surface after the step, Hf100–F132, Hf107–F130 and O121–Mo127 formed, and Mo127–F130 and Mo127–F132 lengthened by over a fifth too. The equation doesn't show that, and the energies include it.", "In the surface after the step the gas's fragment has pulled O121 away from the atoms that held it. The equation doesn't show that, and the energies include it.", "In the lowest product the gas's fragment has pulled O123 away from the atoms that held it. The equation doesn't show that, and the energies include it."]}, "run_times": ["search for the step's paths with the learned potential PET-MAD and D3(BJ) (133 atoms): 6,727 s on 16 vCPUs (AMD EPYC).", "first guesses at the step's saddles with the learned potential PET-MAD and D3(BJ) (133 atoms): 458 s on 16 vCPUs (AMD EPYC).", "searches for saddles and their ends with a learned potential, and not DFT, 3 runs (133 atoms): 36 to 646 s each on one shared H100.", "turning groups about their bonds, with no energies: 3 s on 4 vCPUs (AMD EPYC).", "relaxations with a learned potential, and not DFT, 2 runs (131 to 133 atoms): 34 to 40 s each on one shared H100.", "checks of the proposed structures with the learned potential PET-MAD and D3(BJ), 2 runs (133 atoms): 60 to 491 s each on 8 vCPUs (AMD EPYC).", "r²SCAN+rVV10 relaxation in our DFT code, with the learned potential PET-MAD choosing the steps, 10 runs (126 to 133 atoms): 56 to 228 s each on 16 vCPUs (AMD EPYC, AMD EPYC 9755).", "r²SCAN+rVV10 single point in our DFT code, with a search for lower electronic states, 13 runs (126 to 133 atoms): 135 to 340 s each on 16 vCPUs (AMD EPYC, AMD EPYC 9755).", "r²SCAN+rVV10 relaxation of a molecule in our DFT code, with the learned potential PET-MAD choosing the steps, 2 runs (2 to 7 atoms): 18 to 20 s each on 8 vCPUs (AMD EPYC).", "r²SCAN+rVV10 single point of a molecule in our DFT code, with a search for lower electronic states, 2 runs (2 to 7 atoms): 26 to 27 s each on 8 vCPUs (AMD EPYC).", "r²SCAN+rVV10 search for saddles and their ends in our DFT code, with the learned potential PET-MAD choosing the steps (133 atoms): 2,116 s on 16 vCPUs (AMD EPYC).", "search for the lowest product with the learned potential PET-MAD and D3(BJ) (133 atoms): 700 s on 16 vCPUs (AMD EPYC).", "relaxations with the learned potential PET-MAD and D3(BJ) (131 atoms): 64 s on 16 vCPUs (Intel Xeon).", "rev-vdW-DF2 single point in our DFT code, with a search for lower electronic states, 2 runs (126 to 131 atoms): 93 to 127 s each on 16 vCPUs (AMD EPYC, AMD EPYC 9755).", "RPBE single point in our DFT code, with a search for lower electronic states, 2 runs (126 to 131 atoms): 79 to 104 s each on 16 vCPUs (AMD EPYC 9755, Intel Xeon).", "HSE06-D3(BJ) single point in our DFT code, with a search for lower electronic states (131 atoms): 24 s on one H100.", "ωB97M-V single point in our DFT code, with a search for lower electronic states (131 atoms): 54 s on one H100.", "rev-vdW-DF2 single point of a molecule in our DFT code, with a search for lower electronic states, 2 runs (2 to 7 atoms): 16 to 30 s each on 8 vCPUs (AMD EPYC).", "RPBE single point of a molecule in our DFT code, with a search for lower electronic states, 2 runs (2 to 7 atoms): 8 to 18 s each on 8 vCPUs (AMD EPYC).", "HSE06-D3(BJ) single point of a molecule in our DFT code, with a search for lower electronic states (7 atoms): 8 s on one H200.", "ωB97M-V single point of a molecule in our DFT code, with a search for lower electronic states (7 atoms): 10 s on one H200.", "HSE06-D3(BJ) single point of a molecule in our DFT code, with a search for lower electronic states (2 atoms): 15 s on 8 vCPUs (AMD EPYC).", "ωB97M-V single point of a molecule in our DFT code, with a search for lower electronic states (2 atoms): 40 s on 8 vCPUs (AMD EPYC).", "HSE06-D3(BJ) single point in our DFT code, with a search for lower electronic states (126 atoms): 23 s on one H200.", "ωB97M-V single point in our DFT code, with a search for lower electronic states (126 atoms): 55 s on one H200.", "rev-vdW-DF2 single points on 4 structures in our DFT code, with a search for lower electronic states (133 atoms): 333 s on 16 vCPUs (AMD EPYC).", "RPBE single points on 4 structures in our DFT code, with a search for lower electronic states (133 atoms): 299 s on 16 vCPUs (AMD EPYC).", "HSE06-D3(BJ) single points on 4 structures in our DFT code, with a search for lower electronic states (133 atoms): 86 s on one H200.", "ωB97M-V single points on 4 structures in our DFT code, with a search for lower electronic states (133 atoms): 244 s on one H100.", "r²SCAN+rVV10 force constants by finite differences in our DFT code, 5 runs (126 to 133 atoms): 504 to 1,130 s each on 16 vCPUs (AMD EPYC, Intel Xeon).", "r²SCAN+rVV10 force constants by finite differences in our DFT code, 2 runs (2 to 7 atoms): 32 to 226 s each on 8 vCPUs (AMD EPYC)."]}